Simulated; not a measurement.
{"formula": "BiTiS2", "space_group": "P3m1", "property": "electric field gradients and quadrupole couplings", "method": {"name": "r²SCAN+rVV10", "program": "dft", "known_error": "In our tests on 74 crystals, 83 quadrupole couplings of various elements lay typically 10% from the measured ones, and within 25% four times in five, though small ones can be far off."}, "notes": ["The gradients are for atoms at rest. Vzz is the tensor's principal value of largest size. A coupling is the size of eQVzz/h, for the isotope's tabulated quadrupole moment Q (Stone, IAEA, INDC(NDS)-0833, 2021, and for Bi arXiv:2503.19488). A site's number counts its element's sites in the structure's order. The gradients are calculated with harder PAW data than usual, which can change the gradients at elements other than Bi by about a tenth.", "Spin–orbit coupling is left out, which can move the gradients at and beside Bi. In our tests it moved some heavy elements' by next to nothing, and Bi's in Bi₂Se₃ by over half."], "caution": "Some of these results are doubtful; see the notes after them.", "structure": {"cell": {"a": 3.413, "c": 8.35}, "sites": [["Bi", "1a", 0, 0, 0], ["Ti", "1b", "1/3", "2/3", 0.4974], ["S", "1a", 0, 0, 0.3247], ["S", "1c", "2/3", "1/3", 0.6686]], "relaxed_in": "r²SCAN+rVV10", "starting_structure": "a calculated one from the Alexandria database"}, "values": {"sites": {"Bi": {"Vzz_1e21_V_per_m2": 63.8, "asymmetry": 0.0, "Vzz_axis": "along c (towards a neighbouring S)", "isotope": "209Bi", "quadrupole_coupling_size_MHz": 651, "highest_NQR_line_MHz": 109}, "Ti": {"Vzz_1e21_V_per_m2": -2.52, "asymmetry": 0.0, "isotope": "49Ti", "quadrupole_coupling_size_MHz": 15.1, "highest_NQR_line_MHz": 3.23}, "S1": {"Vzz_1e21_V_per_m2": 6.94, "asymmetry": 0.0, "isotope": "33S", "quadrupole_coupling_size_MHz": 11.6, "highest_NQR_line_MHz": 5.82}, "S2": {"Vzz_1e21_V_per_m2": 1.63, "asymmetry": 0.0, "isotope": "33S", "quadrupole_coupling_size_MHz": 2.74, "highest_NQR_line_MHz": 1.37}}}, "ground_state": {"method": "r²SCAN+rVV10", "program": "dft", "energy_above_hull_meV_per_atom": 48, "magnetic_order": "none"}, "notes_on_the_results": {"notes": ["By Löwdin's projections, Bi's p orbital along the axis of Vzz holds 0.74 electrons, and the two across it 1.02 each on average. These counts move charge from anions to cations, so they compare only between sites with like neighbours, and to about 0.03 electron. In our tests such counts followed large changes of a gradient, but not always those of about 10%.", "At Ti, S1 and S2, a coarser mesh of k-points may change the gradient by up to a quarter, or by 0.04 × 10²¹ V/m² where it is small.", "The remaining notes are on the crystal's structure and ground state.", "Another structure of this formula, one from Alexandria in space group R-3m, lies 25 meV per atom below the crystal."]}, "run_times": {"this_property": ["r²SCAN+rVV10 single point with electric field gradients, 2 runs (4 atoms, 800 eV cutoff): 27 s (11,979 k-points) and 34 s (4,608 k-points) on 16 vCPUs.", "r²SCAN+rVV10 single point (4 atoms, 2,888 k-points): 25 s on 4 vCPUs (AMD EPYC).", "Together these used 18 vCPU-minutes."]}}